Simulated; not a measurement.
{"formula": "Rb3AsCl6", "space_group": "P2_1/c", "property": "orbital make-up of the electronic states", "method": {"name": "r²SCAN+rVV10, with Löwdin's projections of the states", "program": "our DFT code", "known_error": "In our tests on 61 crystals, our DFT code and VASP agreed within 0.05 eV on a centre and 1 point on a share nine times in ten, but another choice of orbitals often changes a share by 10 to 60% of itself, and typically moves a centre by 0.1 eV, or by 0.3 for an early metal's d and 0.7 for a metal's p."}, "notes": ["Our DFT code projects the states on free atoms' orbitals, made orthogonal by Löwdin's method, and our own script averages over energy, so counts and shares are approximate.", "A shell's centre is the mean energy of the middle 80% of its filled states, over all its element's atoms, and its marks are the means around their 10% and 90% points. Its count includes its share of the bonds, so a formally empty shell has one too.", "Energies are from the valence-band top, and states are counted down to −17 eV. A shell may have gaps between its marks, so its centre is a mean and needn't be a level. Weight in a distant band can pull a mark far out, and the centre too.", "The shares of the highest filled and the lowest empty state are means over any states that are degenerate with them. Those within 0.3 eV can differ, since a flatter band nearby can outweigh that state.", "The rest of the states lies in shells that aren't named, such as most elements' outer s, or in no orbital, as between the atoms. Most metals' empty p shells aren't projected on, so their neighbours' counts and shares take in part of that weight.", "These states are calculated without spin–orbit coupling, which would split Rb 4p.", "The remaining notes are on the crystal's structure and ground state.", "The gap of a halide in r²SCAN+rVV10 is typically 25 to 35% too narrow, by our tests."], "caution": "The crystal's structure or ground state is in some doubt; see the notes after the results.", "values": {"filled_shells": {"Rb 4p": {"electrons_per_atom": 6.0, "centre_eV": -9.22, "lower_mark_eV": -9.4, "upper_mark_eV": -9.1}, "As 4s": {"electrons_per_atom": 2.0, "centre_eV": -8.85, "lower_mark_eV": -14.8, "upper_mark_eV": -0.1}, "As 4p": {"electrons_per_atom": 2.2, "centre_eV": null, "lower_mark_eV": null, "upper_mark_eV": -3.8}, "Cl 3p": {"electrons_per_atom": 5.6, "centre_eV": -1.74, "lower_mark_eV": -3.5, "upper_mark_eV": -0.9}}, "shares_within_0.3_eV_of_the_valence_band_top_percent": {"Cl 3p": 78, "As 4s": 20, "the rest": 3}, "shares_within_0.3_eV_of_the_conduction_band_bottom_percent": {"As 4p": 55, "Cl 3p": 28, "the rest": 17}, "shares_of_the_highest_filled_state_percent": {"Cl 3p": 78, "As 4s": 20, "the rest": 2}, "shares_of_the_lowest_empty_state_percent": {"As 4p": 54, "Cl 3p": 23, "the rest": 23}}, "structure": {"cell": {"a": 7.333, "b": 7.978, "c": 13.042, "beta": 124.62}, "sites": [["Rb", "2a", 0, 0, 0], ["Rb", "4e", 0.2828, 0.081, 0.7524], ["As", "2d", 0.5, 0, 0.5], ["Cl", "4e", 0.1734, 0.034, 0.2802], ["Cl", "4e", 0.2645, 0.6627, 0.0479], ["Cl", "4e", 0.4034, 0.2292, 0.0578]], "relaxed_in": "r²SCAN+rVV10", "starting_structure": "a calculated one from the Alexandria database"}, "ground_state": {"method": "r²SCAN+rVV10", "program": "our DFT code", "energy_above_hull_meV_per_atom": 40, "magnetic_order": "none"}, "notes_on_the_results": {"notes": ["Part of As 4p lies far down, among the s bands, which pull its lower mark down to −14.2 eV, and can pull its centre too, which comes out at −5.05 eV, so neither is given as a value.", "The highest energy at which Rb 4p holds most of the states is −8.93 eV, and the next band begins 4.85 eV above that.", "The remaining notes are on the crystal's structure and ground state.", "Learned potentials relaxed some other structures of this formula and put them higher, and DFT didn't calculate them, so one may still be lower."]}, "run_times": {"this_property": ["Our DFT code, r²SCAN+rVV10 single point with density of states (20 atoms, 48 k-points, 336-point k-mesh for the density of states): 88 s on 16 vCPUs (Intel Xeon)."]}}